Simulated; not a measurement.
{"formula": "Ce2IrIn8", "space_group": "P4/mmm", "property": "Mössbauer parameters", "of": {"nucleus": "193Ir"}, "method": {"name": "r²SCAN", "program": "dft", "known_error": "These runs use the DFT code's usual PAW data, as the ground state did."}, "notes": ["The hyperfine field rests on the calculated magnetic order, leaves out its orbital and dipolar parts, which can be as large, and isn't given as a value. It has hardly been tested at this nucleus, and may be several times off.", "Spin–orbit coupling is left out, which can move the gradients at and beside Ce, Ir and In. In our tests it moved some heavy elements' by next to nothing, and Bi's in Bi₂Se₃ by over half.", "The gradients are those of the magnetic state, whose order, uneven filling of the orbitals or slight distortion can give a site a gradient or an asymmetry that the structure's symmetry forbids.", "The remaining notes are on the crystal's structure and ground state.", "r²SCAN leaves the 4f electron of trivalent Ce at the Fermi level, which can make an insulator a metal. A partly filled 4f shell has several states in r²SCAN, and a calculation can end in one that is up to 0.1 eV per atom above the lowest.", "r²SCAN can give a metal moments that are too large, or that the real one lacks, and can choose the wrong order."], "structure": {"cell": {"a": 4.705, "c": 12.192}, "sites": [["Ce", "2g", 0, 0, 0.3063], ["Ir", "1a", 0, 0, 0], ["In", "2e", 0, 0.5, 0.5], ["In", "2h", 0.5, 0.5, 0.3057], ["In", "4i", 0, 0.5, 0.1204]], "relaxed_in": "r²SCAN", "starting_structure": "a measured one from the Crystallography Open Database"}, "values": {"sites": {"Ir": {"isomer_shift_mm_per_s": -0.75, "quadrupole_splitting_mm_per_s": -0.21, "Vzz_1e21_V_per_m2": -1.39, "asymmetry": 0, "Vzz_axis": "along c", "contact_hyperfine_field_T": null}}}, "ground_state": {"method": "r²SCAN", "program": "dft", "energy_above_hull_meV_per_atom": 0, "magnetic_order": "antiferromagnetic"}, "notes_on_the_results": {"notes": ["The parameters are for atoms at rest. Velocities are for the γ ray of 73 keV. The splitting has the sign of eQVzz, for the ground level's tabulated quadrupole moment Q of +751 mb (Stone, IAEA, INDC(NDS)-0833, 2021).", "At Ir, a coarser mesh of k-points changes the quadrupole splitting by 0.05 mm/s.", "At Ir the calculation gives a contact hyperfine field of size 3.9 T.", "By Löwdin's projections in the DFT code, Ir's d orbitals hold 8.21 electrons, and dxy + dx²−y² − (dxz + dyz)/2 − dz² is −0.01, with z along the axis of Vzz. These counts move charge from anions to cations, so they compare only between sites with like neighbours, and to about 0.03 electron. A positive imbalance makes Vzz more positive, but uneven p orbitals, which aren't counted, often outweigh it.", "The isomer shift is against Ir metal, from the density at the nucleus by a straight line that is fitted to the measured shifts of 7 sites. So few sites make the known error itself unsure, and five of them are complex ions, which we calculated in salts of our own choice."]}, "run_times": {"this_property": ["r²SCAN single point with electric field gradients (22 atoms, 392 k-points, spin-polarised): 84 s on 16 vCPUs (Intel Xeon).", "r²SCAN single point with electric field gradients on a coarser k-mesh as a check (22 atoms, 243 k-points, spin-polarised): 61 s on 16 vCPUs (Intel Xeon).", "r²SCAN single point (22 atoms, 196 k-points, spin-polarised): 91 s on 16 vCPUs (AMD EPYC).", "Together these used 63 vCPU-minutes."]}}